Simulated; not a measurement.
{"formula": "NaTi2(PO4)3", "space_group": "R-3c", "property": "phonon spectrum", "method": {"name": "harmonic phonons by finite displacements in r²SCAN", "program": "The DFT code for the forces and phonopy 4.13 for the interpolation, with our own scripts for the force constants and sums", "known_error": "In our tests of r²SCAN on insulators without moments, the highest optical frequency at Γ, without any longitudinal shift, was typically 1.3% from the measured one (91 crystals) and the entropy at 298 K 1.2% (62), with nine in ten within about 6 and 4%, but one soft polar mode was 30% too low."}, "notes": ["The force constants are from frozen waves at 4 distinct wavevectors, on a superlattice that is at least 17 Å across.", "The LO–TO splitting is from Born charges and ε∞ found by perturbation theory with r²SCAN.", "The optical frequencies at Γ are without the shift of the longitudinal modes.", "The sums over the modes are given whether or not the crystal survives to each temperature, and leave out anharmonicity and thermal expansion.", "An instability between the calculated wavevectors could be missed, as could a weak one to a uniform strain.", "The Debye temperature is that of a Debye spectrum with the same mean frequency, and can lie far from the usual one, which rests on the sound waves.", "The dispersion's lines are in the reciprocal axes of the conventional cell, and run from Γ up to the wave that doubles the primitive cell. A point with * is interpolated, which is least sure for the lowest branches, and can make a real mode imaginary. At ζ = 0 the longitudinal modes have their shift for that direction. Only the lowest and the highest modes are listed, and … stands for the rest.", "Wavevectors q are in the reciprocal axes of the conventional cell.", "The remaining notes are on the crystal's structure and ground state.", "The gap in r²SCAN is typically 20 to 30% too narrow, by our tests."], "caution": "The crystal's structure or ground state is in some doubt; see the notes after the results.", "values": {"has_imaginary_modes": false, "highest_frequency_cm-1": 1247, "optical_frequencies_at_gamma_cm-1": [58, 70, 70, 102, 102, 115, 115, 121, 121, 146, 151, 151, 161, 162, 162, 164, 177, 179, 187, 187, 196, 196, 198, 216, 224, 224, 230, 231, 231, 236, 274, 274, 278, 278, 278, 283, 283, 291, 295, 298, 298, 305, 319, 331, 331, 336, 336, 350, 350, 365, 366, 366, 372, 423, 423, 427, 427, 427, 435, 438, 451, 451, 485, 537, 537, 539, 539, 550, 557, 566, 570, 570, 586, 586, 595, 629, 638, 638, 663, 663, 681, 984, 984, 986, 986, 994, 994, 994, 994, 1005, 1007, 1007, 1012, 1012, 1014, 1029, 1057, 1057, 1063, 1063, 1067, 1089, 1210, 1216, 1217], "highest_longitudinal_frequency_at_gamma_cm-1": 1247, "frequencies_at_zone_boundary_cm-1": {"q = (1/2, 0, 1/2)": [56, 56, 76, 76, 96, 96, 107, 107, 110, 110, 122, 122, 129, 129, 140, 140, 164, 164, 173, 173, 180, 180, 199, 199, 213, 213, 214, 214, 232, 232, 240, 240, 250, 250, 254, 254, 271, 271, 283, 283, 298, 298, 301, 301, 317, 317, 336, 336, 348, 348, 352, 352, 361, 361, 397, 397, 418, 418, 437, 437, 438, 438, 450, 450, 457, 457, 541, 541, 554, 554, 564, 564, 568, 568, 580, 580, 583, 583, 642, 642, 651, 651, 667, 667, 984, 984, 985, 985, 994, 994, 999, 999, 1006, 1006, 1010, 1010, 1020, 1020, 1059, 1059, 1062, 1062, 1074, 1074, 1203, 1203, 1219, 1219], "q = (0, 1/2, 1)": [70, 80, 82, 85, 93, 102, 102, 104, 106, 114, 116, 119, 126, 129, 130, 133, 143, 146, 148, 154, 176, 178, 188, 190, 196, 203, 226, 232, 236, 236, 243, 246, 251, 264, 267, 278, 282, 285, 292, 293, 295, 303, 304, 310, 315, 316, 320, 321, 324, 349, 353, 360, 360, 362, 384, 393, 406, 412, 427, 428, 440, 441, 442, 450, 462, 474, 537, 540, 543, 551, 563, 564, 567, 569, 570, 578, 582, 596, 640, 642, 656, 656, 667, 669, 985, 985, 985, 986, 993, 995, 995, 1001, 1003, 1009, 1012, 1012, 1015, 1017, 1055, 1061, 1064, 1067, 1071, 1073, 1181, 1212, 1215, 1232], "q = (0, 0, 3/2)": [76, 76, 76, 76, 79, 79, 113, 113, 113, 113, 124, 124, 124, 124, 133, 133, 169, 169, 169, 169, 179, 179, 199, 199, 216, 216, 223, 223, 223, 223, 255, 255, 255, 255, 256, 256, 273, 273, 273, 273, 299, 299, 308, 308, 308, 308, 311, 311, 342, 342, 342, 342, 390, 390, 390, 390, 417, 417, 435, 435, 437, 437, 437, 437, 485, 485, 551, 551, 551, 551, 561, 561, 579, 579, 580, 580, 580, 580, 649, 649, 649, 649, 665, 665, 984, 984, 984, 984, 991, 991, 991, 991, 1011, 1011, 1011, 1011, 1017, 1017, 1061, 1061, 1061, 1061, 1077, 1077, 1184, 1184, 1235, 1235]}, "dispersion_cm-1": {"(ζ, 0, 0)": {"ζ = 0": [0, 0, 0, 58, 70, 70, 102, 102, 115, 115, 121, 123, 146, 151, 151, 161, 162, 162, 164, 177, 179, "…", 1089, 1202, 1210, 1216, 1217], "ζ = 3/4*": [66, 67, 76, 81, 89, 91, 96, 103, 113, 118, 118, 123, 125, 137, 138, "…", 1080, 1176, 1202, 1224, 1236], "ζ = 3/2": [70, 80, 82, 85, 93, 102, 102, 104, 106, 114, 116, 119, 126, 129, 130, "…", 1073, 1181, 1212, 1215, 1232]}, "(ζ, ζ, 0)": {"ζ = 0": [0, 0, 0, 58, 70, 70, 102, 102, 115, 115, 121, 123, 146, 151, 151, 161, 162, 162, 164, 177, 179, "…", 1089, 1202, 1210, 1216, 1217], "ζ = 1/3*": [47, 68, 76, 78, 83, 85, 96, 105, 112, 119, 119, 121, 129, 133, 136, "…", 1074, 1193, 1211, 1212, 1227], "ζ = 1/2": [70, 80, 82, 85, 93, 102, 102, 104, 106, 114, 116, 119, 126, 129, 130, "…", 1073, 1181, 1212, 1215, 1232]}, "(0, 0, ζ)": {"ζ = 0": [0, 0, 0, 58, 70, 70, 102, 102, 115, 115, 121, 121, 147, 151, 151, 161, 162, 162, 164, 177, 179, 187, 187, 196, 196, "…", 1089, 1142, 1216, 1217, 1247], "ζ = 3/4*": [48, 48, 66, 69, 80, 80, 95, 95, 116, 116, 119, 119, 130, 148, 152, 152, 163, 163, 169, 172, 172, 179, 187, "…", 1085, 1155, 1208, 1223, 1244], "ζ = 3/2": [76, 76, 76, 76, 79, 79, 113, 113, 113, 113, 124, 124, 124, 124, 133, 133, 169, 169, 169, 169, 179, 179, 199, 199, 216, 216, 223, 223, 223, 223, 255, 255, 255, 255, 256, 256, 273, 273, 273, 273, 299, 299, 308, 308, 308, 308, "…", 1017, 1017, 1061, 1061, 1061, 1061, 1077, 1077, 1184, 1184, 1235, 1235]}}, "density_of_states": {"bin_width_cm-1": 100, "percent_of_modes": [6, 17, 16, 12, 10, 11, 6, 0, 0, 7, 11, 1, 3]}, "mean_frequency_cm-1": 488, "mean_frequency_by_element_cm-1": {"Na": 161, "Ti": 327, "P": 644, "O": 504}, "debye_temperature_of_the_mean_frequency_K": 937, "widest_gap_cm-1": 301, "branch_groups": [{"branches": 66, "range_cm-1": [0, 499], "kinetic_energy_percent": {"O": 67, "Ti": 16}}, {"branches": 12, "range_cm-1": [534, 596], "kinetic_energy_percent": {"O": 57, "P": 34}}, {"branches": 6, "range_cm-1": [629, 681], "kinetic_energy_percent": {"O": 63, "P": 29}}, {"branches": 14, "range_cm-1": [982, 1029], "kinetic_energy_percent": {"O": 61, "P": 38}}, {"branches": 6, "range_cm-1": [1055, 1089], "kinetic_energy_percent": {"O": 97}}, {"branches": 4, "range_cm-1": [1142, 1247], "kinetic_energy_percent": {"O": 67, "P": 33}}], "zero_point_energy_meV_per_atom": 90.8, "vibrational_free_energy_meV_per_atom": {"50 K": 91, "100 K": 89, "200 K": 82, "298 K": 68, "600 K": -6, "1000 K": -155}, "vibrational_entropy_J_per_K_mol_atoms": {"50 K": 1.0, "100 K": 4.0, "200 K": 10.6, "298 K": 16.4, "600 K": 29.8, "1000 K": 41.3}, "isochoric_heat_capacity_J_per_K_mol_atoms": {"50 K": 2.4, "100 K": 6.5, "200 K": 12.6, "298 K": 16.3, "600 K": 21.6, "1000 K": 23.5}, "isochoric_specific_heat_at_298_K_J_per_g_K": 0.728, "mean_on_site_force_constant_N_per_m": {"Na": 42, "Ti": 388, "P": 982, "O": 350}, "rms_displacement_along_one_axis_at_298_K_Å": {"Na": 0.141, "Ti": 0.066, "P": 0.067, "O": 0.105}, "rms_displacement_along_one_axis_at_0_K_Å": {"Na": 0.074, "Ti": 0.039, "P": 0.039, "O": 0.061}, "rms_displacement_by_axis_at_298_K_Å": {"Na": {"c": 0.088, "perpendicular to c": 0.16}, "Ti": {"c": 0.064, "perpendicular to c": 0.068}, "P": {"c": 0.073, "perpendicular to c": 0.064}, "O": {"c": 0.104, "perpendicular to c": 0.106}}}, "structure": {"cell": {"a": 8.541, "c": 21.722}, "sites": [["Na", "6b", 0, 0, 0], ["Ti", "12c", 0, 0, 0.1441], ["P", "18e", 0.2877, 0, 0.25], ["O", "36f", 0.0187, 0.1952, 0.1923], ["O", "36f", 0.0269, 0.1914, 0.913]], "relaxed_in": "r²SCAN", "starting_structure": "a calculated one from the Materials Project"}, "ground_state": {"method": "r²SCAN", "program": "dft", "energy_above_hull_meV_per_atom": 0, "magnetic_order": "none"}, "notes_on_the_results": {"notes": ["The zone's boundary is listed only where a wave doubles the cell. The softest mode there has 69% of its kinetic energy on O and 17% on P. O moves furthest.", "The remaining notes are on the crystal's structure and ground state.", "Learned potentials relaxed some other structures of this formula and put them higher, and DFT didn't calculate them, so one may still be lower."]}, "run_times": {"this_property": ["r²SCAN single point (36 atoms, 4×4×4 k-mesh): 27 s on 4 vCPUs (AMD EPYC).", "r²SCAN single point, 85 runs: from 22 s (36 atoms, 4×4×4 k-mesh) to 80 s (72 atoms, 32 k-points) on 16 vCPUs, summing to 64 min.", "r²SCAN DFPT permittivity and Born charges with their ground state (36 atoms, 3×3×3 k-mesh, further k-points of its own for the field's response): 19 s on 16 vCPUs (AMD EPYC).", "phonopy, phonon spectrum and thermal properties from given force constants (36 atoms): 11 s on 4 vCPUs (AMD EPYC).", "phonopy, phonon density of states from given force constants (36 atoms): 5 s on 4 vCPUs (AMD EPYC).", "phonopy, phonon dispersion from given force constants (36 atoms): 2 s on 4 vCPUs (AMD EPYC).", "Together these used 17 vCPU-hours."]}}